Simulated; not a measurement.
{"formula": "HfRhPdCu", "space_group": "Pmmm", "property": "electric field gradients and quadrupole couplings", "method": {"name": "r²SCAN", "program": "our DFT code", "known_error": "In our tests on 74 crystals, 83 quadrupole couplings of various elements lay typically 10% from the measured ones, and within 25% four times in five, though small ones can be far off."}, "notes": ["The gradients are for atoms at rest. Vzz is the tensor's principal value of largest size. A coupling is the size of eQVzz/h, for the isotope's tabulated quadrupole moment Q (Stone, IAEA, INDC(NDS)-0833, 2021).", "Spin–orbit coupling is left out, which can move the gradients at and beside Hf. In our tests it moved some heavy elements' by next to nothing, and Bi's in Bi₂Se₃ by over half.", "The gradient at Pd is what is left of large parts that cancel. In our repeats of gradients over 0.3 × 10²¹ V/m² that passed our other checks, our DFT code's and VASP's sizes differed by over a quarter at 3 of 36 sites of Pd and 12 of 55 of Pt."], "caution": "Some of these results are doubtful; see the notes after them.", "values": {"sites": {"Hf": {"Vzz_1e21_V_per_m2": 1.25, "asymmetry": 0.55, "isotope": "177Hf", "quadrupole_coupling_size_MHz": 102, "highest_NQR_line_MHz": 21.1}, "Rh": {"Vzz_1e21_V_per_m2": -11.6, "asymmetry": 0.23}, "Pd": {"Vzz_1e21_V_per_m2": -8.13, "asymmetry": 0.98, "isotope": "105Pd", "quadrupole_coupling_size_MHz": 130, "highest_NQR_line_MHz": 34.4}, "Cu": {"Vzz_1e21_V_per_m2": -3.0, "asymmetry": 0.42, "Vzz_axis": "along a", "isotope": "63Cu", "quadrupole_coupling_size_MHz": 16.0, "highest_NQR_line_MHz": 8.22}}}, "structure": {"cell": {"a": 3.649, "b": 3.918, "c": 4.156}, "sites": [["Hf", "1a", 0, 0, 0], ["Rh", "1f", 0.5, 0.5, 0], ["Pd", "1d", 0.5, 0, 0.5], ["Cu", "1g", 0, 0.5, 0.5]], "relaxed_in": "r²SCAN", "starting_structure": "a calculated one from the Alexandria database"}, "ground_state": {"method": "r²SCAN", "program": "our DFT code", "energy_above_hull_meV_per_atom": 0, "magnetic_order": "none"}, "notes_on_the_results": {"notes": ["By Löwdin's projections, Cu's d orbitals hold 9.70 electrons, and dxy + dx²−y² − (dxz + dyz)/2 − dz² is −0.04, with z along the axis of Vzz. These counts move charge from anions to cations, so they compare only between sites with like neighbours, and to about 0.03 electron. A positive imbalance makes Vzz more positive, but uneven p orbitals, which aren't counted, often outweigh it.", "At Hf, Rh and Pd, a coarser mesh of k-points may change the gradient by up to a quarter, or by 0.04 × 10²¹ V/m² where it is small.", "Where the asymmetry is near 1, Vzz's sign and axis say little."]}, "run_times": {"this_property": ["Our DFT code, r²SCAN single point with electric field gradients, 2 runs (4 atoms): 25 s (6,630 k-points) and 44 s (16,720 k-points) on 16 vCPUs (AMD EPYC).", "Our DFT code, r²SCAN single point (4 atoms, 3,432 k-points): 53 s on 4 vCPUs (AMD EPYC).", "Together these used 22 vCPU-minutes."]}}